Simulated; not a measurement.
{"formula": "C7H13CoN12", "space_group": "P-1", "property": "spin–orbit splittings at the band edges", "method": {"name": "r²SCAN with spin–orbit coupling", "program": "dft", "known_error": "In our tests on 11 semiconductors with no atom heavier than tellurium, r²SCAN's split-off energies were typically 5% under the measured ones (in Carrier and Wei, arXiv:cond-mat/0403409), while its gaps are usually too narrow, and its spin splittings have had only one test against measurement (Sakano et al., arXiv:1205.3005)."}, "notes": ["The bands, and so the gap, were made self-consistent with spin–orbit coupling, with no atom moved.", "The crystal has an inversion, which with time reversal keeps every level twofold, so no band's spins are split.", "Coordinates of k are in the reciprocal axes of the conventional cell.", "The remaining notes are on the crystal's structure and ground state.", "r²SCAN makes azides too stable beside N₂. So an azide can seem stable though the real one would release energy by giving off N₂.", "In a crystal of molecules, the gap in r²SCAN+rVV10 was typically 35 to 45% narrower than by G₀W₀ in our tests."], "structure": {"cell": {"a": 6.165, "b": 6.771, "c": 14.953, "alpha": 83.98, "beta": 79.12, "gamma": 85.46}, "sites": [["Co", "2i", 0.22, 0.3544, 0.2238], ["C", "2i", 0.0107, 0.0324, 0.1803], ["C", "2i", 0.084, 0.2167, 0.5479], ["C", "2i", 0.121, 0.4104, 0.6684], ["C", "2i", 0.134, 0.7084, 0.444], ["C", "2i", 0.1676, 0.097, 0.0937], ["C", "2i", 0.2137, 0.2791, 0.6048], ["C", "2i", 0.2149, 0.5765, 0.3791], ["N", "2i", 0.048, 0.7892, 0.7685], ["N", "2i", 0.091, 0.5188, 0.3229], ["N", "2i", 0.102, 0.5599, 0.1428], ["N", "2i", 0.1781, 0.5828, 0.0632], ["N", "2i", 0.2439, 0.6133, 0.9856], ["N", "2i", 0.3135, 0.1387, 0.3094], ["N", "2i", 0.3452, 0.1942, 0.1233], ["N", "2i", 0.42, 0.8275, 0.6006], ["N", "2i", 0.4255, 0.2196, 0.8752], ["N", "2i", 0.4498, 0.16, 0.3538], ["N", "2i", 0.4657, 0.3698, 0.8338], ["N", "2i", 0.4955, 0.5274, 0.7903], ["H", "2i", 0.0937, 0.9207, 0.2223], ["H", "2i", 0.0851, 0.206, 0.0503], ["H", "2i", 0.1201, 0.8284, 0.7023], ["H", "2i", 0.1361, 0.0302, 0.8338], ["H", "2i", 0.1627, 0.6984, 0.797], ["H", "2i", 0.1526, 0.1125, 0.4983], ["H", "2i", 0.2171, 0.4584, 0.7147], ["H", "2i", 0.2414, 0.7491, 0.4878], ["H", "2i", 0.2358, 0.972, 0.0545], ["H", "2i", 0.3847, 0.2249, 0.6007], ["H", "2i", 0.3844, 0.5161, 0.3703], ["H", "2i", 0.4495, 0.0854, 0.1475], ["H", "2i", 0.4405, 0.2726, 0.07]], "relaxed_in": "r²SCAN+rVV10", "starting_structure": "a measured one from the Crystallography Open Database"}, "values": {"r²SCAN_gap_without_the_coupling_eV": 2.22, "r²SCAN_gap_with_the_coupling_eV": 2.22, "valence_top_at": "zone-boundary point k = (0.5, 0, 0)", "conduction_bottom_at": "Γ", "valence_spin_splitting_meV": 0, "valence_spin_splitting_coefficient_α_eV_Å": 0, "conduction_spin_splitting_meV": 0, "conduction_spin_splitting_coefficient_α_eV_Å": 0}, "ground_state": {"method": "r²SCAN+rVV10", "program": "dft", "energy_above_hull_meV_per_atom": 262, "magnetic_order": "none"}, "notes_on_the_results": {"notes": ["Without the coupling, neither edge is a threefold level that lies clear of the other bands, so no split-off energy is given."]}, "run_times": {"this_property": ["r²SCAN single point, 2 runs (66 atoms): 12 s (72 k-points) and 13 s (24 k-points) on 16 vCPUs.", "r²SCAN single point with band energies, 2 runs (66 atoms, 24 k-points): 51 s (bands at 51 k-points) and 98 s (bands at 104 k-points) on 16 vCPUs (Intel Xeon).", "r²SCAN+SOC single point with band energies (66 atoms, 24 k-points, with a search for the band edges over many further k-points): 57 s on 16 vCPUs (Intel Xeon).", "Together these used 62 vCPU-minutes."]}}